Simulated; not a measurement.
{"formula": "Mn5Rh", "space_group": "Cmmm", "property": "plasma frequency and Fermi velocity", "method": {"name": "r²SCAN", "program": "The DFT code and BoltzTraP2 26.3.1", "known_error": "In our tests on 28 metals, its plasma frequencies missed the measured ones by 13% in the median and were mostly too high, most of all in the magnets Fe and FeSn, at 1.7 and 2.6 times the measured."}, "notes": ["BoltzTraP2 interpolated the bands from 375 irreducible k-points. The sums over the Fermi surface are at 300 K, without spin–orbit coupling. The plasma frequency is Drude's, unscreened. All electrons are taken to have one mean free path λ, which isn't calculated. Correlations that make electrons heavier are left out.", "These are the figures of the magnetic order that is given, and can change much with that order.", "The remaining notes are on the crystal's structure and ground state.", "A non-collinear magnetic order, of which none was calculated, may be lower.", "r²SCAN can give a metal moments that are too large, or that the real one lacks, and can choose the wrong order.", "r²SCAN's large moments on Mn made several metals' volumes over 5% too large in our tests."], "caution": "The crystal's structure or ground state is in some doubt; see the notes after the results.", "values": {"plasma_frequency_eV": 3.45, "rms_fermi_velocity_1e5_m_per_s": 3.41, "resistivity_times_mean_free_path_1e-16_ohm_m2": 16.4, "lowest_plasma_frequency_eV": 2.39, "highest_plasma_frequency_eV": 4.03, "resistivity_times_mean_free_path_along_best_axis_1e-16_ohm_m2": 12.6, "resistivity_times_mean_free_path_along_worst_axis_1e-16_ohm_m2": 32.6, "spin_polarisation_of_current_percent": -9}, "structure": {"cell": {"a": 3.829, "b": 11.484, "c": 3.861}, "sites": [["Mn", "2a", 0, 0, 0], ["Mn", "4i", 0, 0.3381, 0], ["Mn", "4j", 0, 0.165, 0.5], ["Rh", "2c", 0.5, 0, 0.5]], "relaxed_in": "r²SCAN", "starting_structure": "a calculated one from the Alexandria database"}, "ground_state": {"method": "r²SCAN", "program": "dft", "energy_above_hull_meV_per_atom": 22, "magnetic_order": "ferrimagnetic", "kind_of_order_is_decided_in_this_method": false}, "notes_on_the_results": {"notes": ["The plasma frequency is 4.03 eV along c, 3.71 along a and 2.39 along b, with a root mean square of 3.45.", "The resistivity times λ is 12.6 × 10⁻¹⁶ Ω m² along c, 13.7 along a and 32.6 along b, with a harmonic mean of 16.4.", "The mean plasma frequency is 2.33 eV for the majority spin and 2.54 eV for the minority spin, which add in squares. In these sums the two spins have 0.32 and 0.23 states per eV and atom, with root-mean-square velocities of 3.03 and 3.87 × 10⁵ m/s. With one relaxation time, the current's spin polarisation is 9%, in favour of the minority spin.", "The remaining notes are on the crystal's structure and ground state.", "The magnetic order is undecided, since the lowest states are too close to rank with confidence."]}, "run_times": {"this_property": ["r²SCAN single point with band energies, 3 runs (6 atoms, 972 k-points, spin-polarised): from 14 s (bands at 156 k-points) to 17 s (bands at 320 k-points) on 16 vCPUs (AMD EPYC), summing to 48 s.", "BoltzTraP2, band interpolation and Boltzmann transport, 2 runs (6 atoms, 12 bands): 8 s (156 irreducible k-points) and 9 s (375 irreducible k-points) on 4 vCPUs (AMD EPYC).", "Together these used 14 vCPU-minutes."]}}